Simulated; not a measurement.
{"series": "Exchange of hydroxide, oxide or water for H₄SiO₄, to give Ta(V) with 2 × silicate, at a net charge of q", "what_changes": "the net charge q, by protons", "about": "These values are gathered from the members' own records, and the series may have further members that aren't given here. A pair of members is compared in the methods that have both. The methods disagree on it if two put it in opposite orders, each by more than any stated margin, and it's otherwise too close to tell if one is within that margin. Signs are counted likewise. A percentage is null where the mean size is within the margin. Agreement between methods doesn't show that they're right.", "quantities": [{"quantity": "log₁₀ K of exchange, with 12 outer waters", "methods_and_checks": ["Single points in def2-TZVPD and SMD water, with any CCSD(T) in a local approximation (DLPNO) and near its basis limit, on B3LYP-D4's structures and vibrations of the lowest forms that a learned potential proposed, at 25 °C. Any CCSD(T) has ωB97M-V's outer waters. All methods share their arrangements, which scatter by about 6 kJ/mol a solute, so small differences between members may be chance. We found too few measured constants of this sort to check it. As a rough guide, this is the check of our binding constants. Against 553 binding constants that were measured, or follow from measured constants, ωB97M-V's values with 12 outer waters were 2.5 powers of ten off on average (50% of their mean size), with a mean error of +1.8."], "members": [{"member": "q = 0", "note": "[Ta(H₃SiO₄)(OH)₄(H₂O)] + H₄SiO₄ ⇌ [Ta(H₃SiO₄)₂(OH)₃(H₂O)] + H₂O.", "ωB97M-V": -1.0, "PBE0-D3(BJ)": -0.9, "r²SCAN-D4": -2.0}, {"member": "q = −1", "note": "[TaO(H₃SiO₄)(OH)₃(H₂O)]⁻ + H₄SiO₄ ⇌ [Ta(H₃SiO₄)₂(OH)₄]⁻ + H₂O.", "ωB97M-V": 4.6, "PBE0-D3(BJ)": 5.0, "r²SCAN-D4": 4.2}], "agreement": {"margin": 0.5, "all methods": {"on_each_member's_sign": {"agree": 2, "disagree": 0}, "on_each_pair's_order": {"agree": 1, "disagree": 0}}, "PBE0-D3(BJ) against ωB97M-V": {"on_each_member's_sign": {"agree": 2, "disagree": 0}, "on_each_pair's_order": {"agree": 1, "disagree": 0}, "mean_difference": 0.25, "mean_absolute_difference_as_percent_of_the_mean_size": 8.9, "mean_absolute_difference_in_changes_between_members_as_percent_of_their_mean_size": 5.4}, "r²SCAN-D4 against ωB97M-V": {"on_each_member's_sign": {"agree": 2, "disagree": 0}, "on_each_pair's_order": {"agree": 1, "disagree": 0}, "mean_difference": -0.7, "mean_absolute_difference_as_percent_of_the_mean_size": 25.0, "mean_absolute_difference_in_changes_between_members_as_percent_of_their_mean_size": 10.7}}}, {"quantity": "log₁₀ K of exchange, with no outer waters", "methods_and_checks": ["Single points in def2-TZVPD and SMD water, with any CCSD(T) in a local approximation (DLPNO) and near its basis limit, on B3LYP-D4's structures and vibrations of the lowest forms that a learned potential proposed, at 25 °C. Each species' form was chosen by ωB97M-V, allowing for outer waters, and so needn't be its lowest without them, or in another method. We found too few measured constants of this sort to check it. As a rough guide, this is the check of our binding constants. Against 553 binding constants that were measured, or follow from measured constants, ωB97M-V's values with no outer waters were 9.3 powers of ten off on average (185% of their mean size), with a mean error of +9.3."], "members": [{"member": "q = 0", "note": "[Ta(H₃SiO₄)(OH)₄(H₂O)] + H₄SiO₄ ⇌ [Ta(H₃SiO₄)₂(OH)₃(H₂O)] + H₂O.", "ωB97M-V": 2.2, "PBE0-D3(BJ)": 2.5, "r²SCAN-D4": 2.2, "LC-ωPBE-D3(BJ)": 2.5}, {"member": "q = −1", "note": "[TaO(H₃SiO₄)(OH)₃(H₂O)]⁻ + H₄SiO₄ ⇌ [Ta(H₃SiO₄)₂(OH)₄]⁻ + H₂O.", "ωB97M-V": 5.4, "PBE0-D3(BJ)": 5.5, "r²SCAN-D4": 5.5, "LC-ωPBE-D3(BJ)": 6.1}], "agreement": {"margin": 0.5, "all methods": {"on_each_member's_sign": {"agree": 2, "disagree": 0}, "on_each_pair's_order": {"agree": 1, "disagree": 0}}, "PBE0-D3(BJ) against ωB97M-V": {"on_each_member's_sign": {"agree": 2, "disagree": 0}, "on_each_pair's_order": {"agree": 1, "disagree": 0}, "mean_difference": 0.2, "mean_absolute_difference_as_percent_of_the_mean_size": 5.3, "mean_absolute_difference_in_changes_between_members_as_percent_of_their_mean_size": 6.3}, "r²SCAN-D4 against ωB97M-V": {"on_each_member's_sign": {"agree": 2, "disagree": 0}, "on_each_pair's_order": {"agree": 1, "disagree": 0}, "mean_difference": 0.05, "mean_absolute_difference_as_percent_of_the_mean_size": 1.3, "mean_absolute_difference_in_changes_between_members_as_percent_of_their_mean_size": 3.1}, "LC-ωPBE-D3(BJ) against ωB97M-V": {"on_each_member's_sign": {"agree": 2, "disagree": 0}, "on_each_pair's_order": {"agree": 1, "disagree": 0}, "mean_difference": 0.5, "mean_absolute_difference_as_percent_of_the_mean_size": 13.2, "mean_absolute_difference_in_changes_between_members_as_percent_of_their_mean_size": 12.5}}}, {"quantity": "the product's shortest bond from the centre to that ligand, in Å", "methods_and_checks": ["B3LYP-D4 in C-PCM water, with no outer waters. Each species' form was chosen by ωB97M-V, allowing for outer waters, and so needn't be its lowest without them, or in another method."], "members": [{"member": "q = 0", "note": "In [Ta(H₃SiO₄)₂(OH)₃(H₂O)].", "B3LYP-D4": 1.956}, {"member": "q = −1", "note": "In [Ta(H₃SiO₄)₂(OH)₄]⁻.", "B3LYP-D4": 2.0}]}]}